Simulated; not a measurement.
{"formula": "MgAuGa", "space_group": "Pnma", "property": "electric field gradients and quadrupole couplings", "method": {"name": "r²SCAN", "program": "dft", "known_error": "These runs use's own PAW data, which differ from the ground state's."}, "notes": ["The gradients are for atoms at rest. Vzz is the tensor's principal value of largest size. A coupling is the size of eQVzz/h, for the isotope's tabulated quadrupole moment Q (Stone, IAEA, INDC(NDS)-0833, 2021).", "Spin–orbit coupling is left out, which can move the gradients at and beside Au. In our tests it moved some heavy elements' by next to nothing, and Bi's in Bi₂Se₃ by over half."], "caution": "Some of these results are doubtful; see the notes after them.", "values": {"sites": {"Mg": {"Vzz_1e21_V_per_m2": 0.88, "asymmetry": 0.23, "isotope": "25Mg", "quadrupole_coupling_size_MHz": 4.24, "highest_NQR_line_MHz": 1.26}, "Au": {"Vzz_1e21_V_per_m2": 20.3, "asymmetry": 0.59, "Vzz_axis": "at 89° to its shortest bond (to Ga)", "isotope": "197Au", "quadrupole_coupling_size_MHz": 269, "highest_NQR_line_MHz": 142}, "Ga": {"Vzz_1e21_V_per_m2": -4.37, "asymmetry": 0.67, "isotope": "69Ga", "quadrupole_coupling_size_MHz": 18.1, "highest_NQR_line_MHz": 9.68}}}, "structure": {"cell": {"a": 6.514, "b": 4.099, "c": 8.102}, "sites": [["Mg", "4c", 0.0388, 0.25, 0.1669], ["Au", "4c", 0.2662, 0.25, 0.854], ["Ga", "4c", 0.158, 0.25, 0.5475]], "relaxed_in": "r²SCAN", "starting_structure": "a calculated one from the Open Quantum Materials Database"}, "ground_state": {"method": "r²SCAN", "program": "dft", "energy_above_hull_meV_per_atom": 0, "magnetic_order": "none"}, "notes_on_the_results": {"notes": ["By Löwdin's projections in the DFT code, Au's d orbitals hold 9.66 electrons, and dxy + dx²−y² − (dxz + dyz)/2 − dz² is −0.04, with z along the axis of Vzz. These counts move charge from anions to cations, so they compare only between sites with like neighbours, and to about 0.03 electron. A positive imbalance makes Vzz more positive, but uneven p orbitals, which aren't counted, often outweigh it.", "The gradient at Au is less sure than the known error says. Those of linear gold(I) were 11 to 38% too small, and those of square-planar gold(III) up to 1.9 mm/s off, most of all where the measured one is near zero.", "At Mg and Ga, a coarser mesh of k-points may change the gradient by up to a quarter, or by 0.04 × 10²¹ V/m² where it is small."]}, "run_times": {"this_property": ["r²SCAN single point with electric field gradients (12 atoms, 864 k-points): 1.9 min on 4 vCPUs (Intel Xeon).", "r²SCAN single point with electric field gradients on a coarser k-mesh as a check (12 atoms, 400 k-points): 27 s on 4 vCPUs (Intel Xeon).", "r²SCAN single point (12 atoms, 420 k-points): 16 s on 16 vCPUs (AMD EPYC).", "Together these used 14 vCPU-minutes."]}}